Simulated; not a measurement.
{"title": "The resistivity that dilute Cd adds to W", "method": "Plane-wave PAW DFT in our DFT code, at 570 eV with a Fermi–Dirac smearing of 0.1 eV. In a small cell of 64 sites, r²SCAN relaxed each defect from one or more shaken starts with no symmetry, and the lowest end was searched for lower electronic and magnetic states in each functional but LAK, which is run without spin, and only where r²SCAN finds no moment. A moment that gains under 0.01 eV is dropped. That form, and up to two within 0.2 eV of it, were then relaxed with their symmetry held in a large cell of 216 sites at the crystal's own lattice, which chose between them. The resistivity is that of a lone defect in the infinite metal, to all orders in the large cell's self-consistent potential (on 4×4×4 k-points), and is averaged over its equivalent sites and orientations. One at.% is one defect for each 100 of the crystal's atoms. PBEsol, RPBE and LAK take the same structure, scaled to their own volume of the crystal. It's the cold, dilute limit, with no phonons, clusters or Kondo effect, and with no spin–orbit coupling unless that is named.", "our tests": "In our r²SCAN tests on about ten symmetric defects in six good metals, a denser mesh or a smearing of 0.04 eV changed the resistivity by at most 2%, and a cell of half the size by at most 4% (or 5% for one very weak scatterer). On 28 impurities' places, about twice as many fresh starts of the same kinds found nothing lower by more than about 0.01 eV, but other kinds of start often did. The functionals' spread is no bound on the error. Where H, B, C, N, O, F, P, S, Cl or Ar stands for a host atom, it was also searched from farther off that site. That found a lower form or pair at about one site in five, as their records say. Other guests had that search only in a few roomy hosts. About 600 of the searched sites also had a wider search in VASP, which led to a still lower form or pair at about 4% of them, so some of the rest probably have one too.", "lab check": "This method passed its lab check on elemental metals. The main method differed from the measured residual resistivities of 67 solutes and vacancies, in 12 elemental metals, by 30% on average, where our limit for passing is 35%. The 6 vacancies were off by a factor of 1.6 on average (5 too high), and the 12 solutes in cobalt by a factor of 1.6 on average (11 too low). The worst was a magnetic solute, too low by a factor of 4.9 in r²SCAN, but within a quarter in three other functionals. The main method differed from 6 less certain values, among them Ru's only two, by a factor of 2.3 on average. We found no measurement for Rh, Ir or a compound.", "host": {"formula": "W", "structure": "bcc", "space group": "Im-3m (229)", "a, b and c in r²SCAN, Å": [3.169, 3.169, 3.169]}, "defects": [{"defect": "Cd on the W site", "the added resistivity in the dilute limit, in µΩ·cm per at.%, as a mean over directions": {"r²SCAN": 9.02, "PBEsol": 7.68, "RPBE": 8.43, "LAK": 15.4}, "the methods' range, as % of their mean": 76, "that resistivity from the small cell, in r²SCAN": {"relaxed": 8.9, "with the host's atoms left on their sites": 8.69, "relaxed, with spin–orbit coupling": 11.8}, "the relaxed defect, in r²SCAN": {"nearest atoms' distances from it, Å (and those of their sites in the perfect crystal)": ["8 W at 2.81 (2.74)", "6 W at 3.14 (3.17)"], "largest move of a host atom, Å": 0.06, "swelling of the crystal at a fixed number of sites, Å³, from the stress": 2.7, "Bader charge, e": -0.11}, "search": {"starts": 1}, "doubts": ["Some of these results are doubtful; see the notes after them."], "notes_on_the_results": {"doubts": ["Spin–orbit coupling, which these values lack, raises the small cell's by 33%."]}}], "series": ["The resistivity of Cd in place of an atom in conductors for wiring", "The resistivity of foreign atoms on the W site of W"], "structures, in r²SCAN": {"crystal": {"primitive vectors, Å": [[-1.5845, 1.5845, 1.5845], [1.5845, -1.5845, 1.5845], [1.5845, 1.5845, -1.5845]], "atoms, Å": ["W 0 0 0"], "supercell, in primitive vectors": [[6, 0, 0], [0, 6, 0], [0, 0, 6]]}, "Cd on the W site": {"place in the crystal, Å": [0.0, 0.0, 0.0], "nearest atoms, from there": ["Cd 0 0 0", "W 1.62 1.62 -1.62", "W -1.62 -1.62 1.62", "W 1.62 -1.62 1.62", "W -1.62 1.62 -1.62", "W -1.62 1.62 1.62", "W 1.62 1.62 1.62", "W 1.62 -1.62 -1.62", "W -1.62 -1.62 -1.62", "W 3.144 0 0", "W -3.144 0 0", "W 0 3.144 0", "W 0 0 3.144", "W 0 -3.144 0", "W 0 0 -3.144", "W 0 -3.176 3.176", "W 0 3.176 -3.176", "W -3.176 0 3.176", "W 3.176 3.176 0", "W 3.176 0 3.176", "W -3.176 3.176 0", "W 0 3.176 3.176", "W 0 -3.176 -3.176", "W 3.176 0 -3.176", "W 3.176 -3.176 0", "W -3.176 0 -3.176", "W -3.176 -3.176 0"]}}, "run_times": ["r²SCAN relaxation of the perfect crystal in our DFT code (1 atoms): 5 s on 8 vCPUs (AMD EPYC).", "r²SCAN relaxations from several starts, without symmetry, in our DFT code (64 atoms): 908 s on 16 vCPUs (AMD EPYC).", "r²SCAN search for lower electronic states in our DFT code (64 atoms): 732 s on 16 vCPUs (AMD EPYC 9755).", "PBEsol stresses of the perfect crystal, for its volume, in our DFT code (1 atoms): 7 s on 8 vCPUs (AMD EPYC).", "PBEsol search for lower electronic states in our DFT code (64 atoms): 551 s on 16 vCPUs (Intel Xeon).", "RPBE stresses of the perfect crystal, for its volume, in our DFT code (1 atoms): 7 s on 8 vCPUs (AMD EPYC).", "RPBE search for lower electronic states in our DFT code (64 atoms): 492 s on 16 vCPUs (Intel Xeon).", "r²SCAN relaxation in our DFT code (216 atoms): 439 s on 16 vCPUs (Intel Xeon).", "r²SCAN residual resistivity in our DFT code, 3 runs (64 to 216 atoms): 37 to 327 s each on 16 vCPUs (AMD EPYC, Intel Xeon).", "PBEsol residual resistivity in our DFT code (216 atoms): 309 s on 16 vCPUs (AMD EPYC).", "RPBE residual resistivity in our DFT code (216 atoms): 510 s on 16 vCPUs (Intel Xeon 6975P-C).", "LAK stresses of the perfect crystal, for its volume, in our DFT code (1 atoms): 7 s on 8 vCPUs (AMD EPYC).", "LAK residual resistivity in our DFT code (216 atoms): 318 s on 16 vCPUs (AMD EPYC).", "r²SCAN+SOC residual resistivity in our DFT code (64 atoms): 577 s on 16 vCPUs (Intel Xeon).", "r²SCAN single point on the perfect supercell in our DFT code, 2 runs (64 to 216 atoms): 17 to 57 s each on 16 vCPUs (AMD EPYC).", "PBEsol single point on the perfect supercell in our DFT code (216 atoms): 54 s on 16 vCPUs (AMD EPYC).", "RPBE single point on the perfect supercell in our DFT code (216 atoms): 72 s on 16 vCPUs (AMD EPYC).", "r²SCAN stresses of the perfect crystal, for its volume, in our DFT code (1 atoms): 6 s on 8 vCPUs (AMD EPYC)."]}